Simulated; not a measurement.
{"material": "amorphous Ga₂₇Ge₅Se₆₈", "nominal_atomic_percent": {"Ga": 27.0, "Ge": 5.0, "Se": 68.0}, "how_its_cells_were_made": "A learned potential (a NEP) cooled 6 melts of about 100 atoms (starting temperature 1200 K) at 0.7 K/ps, under 0.3 GPa, and another, PET-MAD, annealed them. VASP, in r²SCAN+rVV10 without spin, then relaxed each glass's atoms and volume at 0 K. The melts were cooled under a load, which was chosen to bring six trial glasses near their measured densities. So fast a quench leaves more disorder than a real glass has, and the composition may really crystallise or unmix.", "cell": "Number 4 of 6. One cell's values scatter about the glass's.", "atoms_in_the_cell": {"Ga": 28, "Ge": 5, "Se": 70}, "structure": {"method": "A learned potential's quench, last relaxed in r²SCAN+rVV10 by our DFT code.", "cubic_cell_side_angstrom": 14.21, "positions_angstrom": {"Ga": [[4.02, 10.92, 8.7], [12.91, 9.32, 12.19], [11.41, 7.78, 6.25], [5.63, 5.68, 5.38], [4.55, 0.89, 12.55], [13.74, 3.63, 13.08], [13.08, 6.78, 14.0], [2.48, 6.77, 1.62], [13.87, 7.99, 3.61], [13.07, 12.08, 3.54], [7.24, 3.47, 3.79], [2.44, 10.15, 3.37], [10.5, 0.07, 13.62], [7.71, 1.7, 11.29], [10.74, 4.29, 4.58], [8.27, 6.0, 6.69], [9.81, 7.33, 12.4], [5.34, 6.86, 8.63], [9.83, 11.2, 11.32], [13.12, 5.9, 10.24], [4.8, 8.92, 0.32], [3.83, 13.88, 4.98], [10.4, 8.68, 9.37], [3.31, 3.16, 3.44], [2.88, 12.63, 10.85], [11.22, 2.22, 10.3], [12.41, 1.34, 5.34], [13.01, 1.14, 1.69]], "Ge": [[13.27, 12.05, 0.4], [5.12, 11.35, 2.23], [4.77, 8.98, 10.99], [5.72, 0.83, 1.72], [9.58, 13.73, 8.53]], "Se": [[5.91, 10.02, 12.76], [0.4, 7.99, 1.28], [3.2, 7.8, 3.76], [8.16, 6.04, 13.59], [9.79, 9.26, 7.18], [7.1, 3.82, 6.16], [12.07, 4.7, 0.08], [0.37, 10.73, 13.2], [7.43, 1.15, 3.24], [10.18, 2.07, 5.08], [5.19, 4.66, 3.1], [7.0, 12.6, 6.39], [6.18, 9.26, 2.27], [0.92, 12.23, 7.4], [4.29, 6.71, 10.78], [5.01, 3.24, 9.71], [1.95, 0.24, 6.31], [1.91, 3.76, 13.86], [9.15, 4.45, 2.6], [2.86, 13.5, 13.03], [8.66, 9.04, 11.09], [1.64, 4.46, 1.96], [13.41, 3.45, 10.68], [6.53, 3.8, 11.41], [3.49, 0.78, 2.74], [6.33, 12.87, 0.91], [10.71, 0.86, 1.64], [3.96, 6.8, 14.06], [13.6, 2.12, 7.35], [12.38, 13.15, 5.52], [4.59, 13.16, 9.27], [0.09, 6.27, 8.21], [8.43, 12.03, 9.59], [2.67, 10.13, 10.69], [2.44, 10.44, 7.03], [5.44, 2.41, 0.04], [0.09, 7.27, 11.92], [13.83, 2.41, 3.6], [3.04, 10.76, 1.11], [6.54, 13.94, 11.89], [2.92, 2.67, 5.83], [9.87, 2.09, 12.36], [11.59, 7.63, 3.83], [9.54, 12.12, 13.46], [9.74, 3.26, 8.73], [0.34, 13.33, 2.03], [0.0, 1.3, 13.71], [10.77, 6.38, 10.27], [11.74, 0.05, 9.31], [0.87, 3.77, 6.71], [5.76, 0.39, 6.23], [7.28, 7.36, 5.02], [9.24, 13.18, 6.18], [7.58, 6.19, 8.94], [11.67, 11.15, 1.85], [4.24, 11.48, 4.5], [11.96, 10.42, 10.3], [0.72, 12.81, 9.68], [11.32, 8.5, 13.87], [1.33, 6.67, 4.75], [5.88, 9.41, 8.85], [12.89, 4.67, 3.66], [0.31, 10.25, 4.43], [3.91, 6.1, 6.93], [3.29, 2.21, 10.94], [10.65, 5.51, 6.67], [8.17, 1.53, 8.83], [8.39, 6.55, 1.67], [12.76, 13.76, 12.83], [13.31, 8.32, 7.63]]}}, "density": {"method": "The volume that VASP's r²SCAN+rVV10 gave after the learned potential's quench.", "known_error": "It was about 4% under the measured density in 32 chalcogenide glasses and films.", "g_per_cm3": 4.54}, "thermal_conductivity": {"method": "Calculated by the harmonic theory of Allen and Feldman, in r²SCAN+rVV10 without spin, by our plane-wave PAW DFT code. That relaxed the cell's atoms again at its volume, to 0.003 eV/Å, and found its force constants by perturbation theory, at 420 eV and Γ. They were interpolated to 4×4×4 wavevectors. The long-ranged forces of the Born charges are left out in this cell, where the filled and empty levels at that k-point, which may be a defect's, lie within 0.5 eV, and the levels there are smeared by 0.05 eV. A mode's diffusivity sums its couplings to the others by the heat flux, and we gave that sum's delta function a Gaussian's standard deviation of 0.42 meV, which is four spacings of the lower half of the modes. The modes have Bose–Einstein statistics, and the structure is frozen at every temperature. Anharmonicity, the long free paths of sound waves, any electrons' heat and a film's interfaces are left out.", "known_error": "It usually reads low, and it failed its check on changes. For about 35 chalcogenide glasses and films at room temperature, it gave a median of about 0.75 of the measured value, and 0.6 to 1.15 for eight in ten. Most bulk selenides read about 0.7, as did Ge₂Sb₂Te₅, the best-measured film, while one laboratory's films and two Te-rich glasses mostly read high. It followed the changes among bulk Ge–Ga–Se glasses, but among like tellurides it did worse than assuming none. Other temperatures are unchecked, and many such glasses soften or crystallise below 600 K.", "at_300_k_w_per_m_k": 0.168, "along_x_y_and_z_at_300_k_w_per_m_k": [0.136, 0.177, 0.191], "by_temperature_w_per_m_k": {"100 K": 0.149, "150 K": 0.159, "200 K": 0.164, "250 K": 0.166, "300 K": 0.168, "400 K": 0.169, "500 K": 0.17, "600 K": 0.17}}, "run_times": ["r²SCAN+rVV10 relaxation, perturbation theory and Allen–Feldman sums in our DFT code (103 atoms): 3,907 s on 16 vCPUs (AMD EPYC)."]}